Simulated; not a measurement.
{"formula": "CrNi12Ge3", "space_group": "P4/mmm", "property": "relaxed structure and formation energy", "method": {"name": "r²SCAN", "program": "dft", "known_error": "On magnetic metals in our tests, it missed measured formation enthalpies by 0.08 eV per atom and volumes by 2% on average. Its competing phases and elements may have used any of our builds. Put on one zero, their energies agreed within 0.13 meV per atom in nine of ten, but about one magnetic run in fifty ended in another state."}, "notes": ["A learned potential took the relaxation's first steps, and DFT finished it. No distortion of lower symmetry was looked for, except any that an order of spins or orbitals brings, so the crystal may be unstable against one.", "The hull is built from a list of measured and predicted phases of these elements, in the same method. Most of those were relaxed by a learned potential and then loosely by DFT, which in a few left the potential's cell as it was.", "In our tests the cohesive energies of 22 transition metals missed by 0.4 eV per atom on average, and a compound carries its elements' errors in proportion.", "The states at the Fermi level are averaged over about 0.1 eV.", "A label such as Ni1 counts that element's sites, in the structure's order.", "Our list of phases has no other structure of this formula, so none was compared.", "r²SCAN puts the magnetic metals Cr, Fe and Co too low in energy beside many of their compounds, so one that has been made can seem unstable, most of all where that element is among its competing phases. In our tests, the formation energies of CoSb, Co₂P, Zr₂Co, HfCo₂, FeGe, FeSi and Cr₃Si lay about 0.1 to 0.2 eV per atom above measured ones, but those of Pt's alloys with Cr or Fe (CrPt₃, FePt, FePt₃ and Fe₃Pt) lay about as far below.", "r²SCAN can give a metal moments that are too large, or that the real one lacks, and can choose the wrong order."], "caution": "Some of these results are doubtful; see the notes after them.", "structure": {"cell": {"a": 3.532, "c": 14.103}, "sites": [["Cr", "1a", 0, 0, 0], ["Ni", "1c", 0.5, 0.5, 0], ["Ni", "1d", 0.5, 0.5, 0.5], ["Ni", "2h", 0.5, 0.5, 0.2497], ["Ni", "4i", 0, 0.5, 0.1238], ["Ni", "4i", 0, 0.5, 0.3745], ["Ge", "1b", 0, 0, 0.5], ["Ge", "2g", 0, 0, 0.2498]], "relaxed_in": "r²SCAN", "before_relaxation": {"source": "a calculated one from the Alexandria database", "space_group": "P4/mmm", "cell": {"a": 3.57, "c": 14.251}, "sites": [["Cr", "1a", 0, 0, 0], ["Ni", "1c", 0.5, 0.5, 0], ["Ni", "1d", 0.5, 0.5, 0.5], ["Ni", "2h", 0.5, 0.5, 0.2485], ["Ni", "4i", 0, 0.5, 0.122], ["Ni", "4i", 0, 0.5, 0.3742], ["Ge", "1b", 0, 0, 0.5], ["Ge", "2g", 0, 0, 0.2497]]}}, "values": {"formation_energy_eV_per_atom": -0.17, "energy_above_hull_meV_per_atom": 14, "cohesive_energy_eV_per_atom": 4.6, "band_gap_eV": 0.0, "states_at_fermi_level_per_eV_per_atom": 0.59, "unenhanced_sommerfeld_coefficient_mJ_per_K2_per_mol_of_atoms": 1.4, "density_g_per_cm3": 9.2, "volume_Å3_per_atom": 10.99, "magnetic_order": "ferromagnetic", "kind_of_order_is_decided_in_this_method": false, "net_moment_μB_per_formula_unit": 1.81, "dimensions_of_bonding": 3, "is_polar": false, "nearest_neighbours_Å": {"Cr–Ni": 2.48, "Ni–Ni": 2.48, "Ni–Ge": 2.49}, "neighbours": {"Cr": "12 Ni (8 at 2.48 and 4 at 2.50 Å) [cuboctahedron]", "Ni1": "8 Ni at 2.48 Å and 4 Cr at 2.50 Å [cuboctahedron]", "Ni2, Ni3 and Ni5": "4 Ge at 2.49 to 2.50 Å and 8 Ni at 2.49 to 2.50 Å [cuboctahedron]", "Ni4": "2 Cr at 2.48 Å, 8 Ni (2 at 2.48 and 6 at 2.50 Å) and 2 Ge at 2.51 Å [cuboctahedron]", "Ge1 and Ge2": "12 Ni at 2.49 to 2.51 Å [cuboctahedron]"}, "shortest_distances_of_other_pairs_Å": {"Cr–Ge": 3.52, "Ge–Ge": 3.53, "Cr–Cr": 3.53}, "lowest_mixture_of_other_formulas": [{"formula": "Ni3Ge", "space_group": "Pm-3m", "share_of_atoms": 0.75, "formation_energy_eV_per_atom": -0.244, "structure_is_from": "the Materials Project"}, {"formula": "Ni", "share_of_atoms": 0.188}, {"formula": "Cr", "share_of_atoms": 0.062}], "energy_above_that_mixture_meV_per_atom": 14}, "notes_on_the_results": {"notes": ["The formation energy is relative to antiferromagnetic bcc Cr, ferromagnetic fcc Ni and diamond Ge.", "The relaxed crystal is itself among the listed phases, one from Alexandria.", "The magnetic order is undecided, since the lowest states are too close to rank with confidence."]}, "run_times": {"relaxation_and_ground_state": ["The learned potential PET-OMat, first guess at the structure, which DFT may not use (16 atoms): 11 s on 4 vCPUs (AMD EPYC).", "r²SCAN single point, 5 runs (16 atoms): from 13 s (196 k-points, light settings) to 31 s (256 k-points, spin-polarised, light settings) on 4 vCPUs (Intel Xeon), summing to 1.9 min.", "r²SCAN single point, 10 runs (spin-polarised): from 19 s (32 atoms, 100 k-points, light settings) to 2.5 min (64 atoms, 64 k-points, light settings) on 16 vCPUs, summing to 11 min.", "r²SCAN relaxation (16 atoms, 256 k-points, spin-polarised, 5 steps): 22 s on 16 vCPUs (AMD EPYC).", "r²SCAN single point with band energies (16 atoms, 1,352 k-points, bands at 141 k-points, spin-polarised): 99 s on 16 vCPUs (Intel Xeon).", "Together these used 3.6 vCPU-hours."]}}